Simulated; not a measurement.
{"formula": "Rb(O2)3", "space_group": "C2/c", "property": "Bader charges", "method": {"name": "r²SCAN, with Bader's analysis of the density", "program": "our DFT code", "known_error": "In our tests on over 100 crystals, our DFT code's and VASP's mean charges of an element differed by 0.01 e in the median, and by about 0.3 e at most, in perchlorates, where our DFT code's match a calculation with all the electrons."}, "notes": ["A Bader charge is not an oxidation state: in a salt it's usually smaller, and in an alloy it also counts how the atoms share the space.", "Our own script averages the atoms' charges, and gives any maximum of the density on a bond between two like atoms of a non-metal or metalloid to those atoms.", "The remaining notes are on the crystal's structure and ground state.", "Where the moments lie on non-metals, the gap in r²SCAN can be far narrower than a hybrid functional's.", "r²SCAN can choose the wrong magnetic order, or give one to a crystal that really has none."], "caution": "The crystal's structure or ground state is in some doubt; see the notes after the results.", "structure": {"cell": {"a": 8.315, "b": 5.615, "c": 9.908, "beta": 67.71}, "sites": [["Rb", "4e", 0, 0.0824, 0.25], ["O", "8f", 0.1161, 0.2945, 0.9293], ["O", "8f", 0.2374, 0.1823, 0.4551], ["O", "8f", 0.4079, -0.0587, 0.6548]], "relaxed_in": "r²SCAN", "starting_structure": "a calculated one, made by putting other elements into a structure from the Materials Project or the Crystallography Open Database and relaxing it with the learned potential PET-OMat"}, "values": {"mean_charges_e": {"Rb": 0.93, "O": -0.15}, "mean_basin_volumes_Å3": {"Rb": 25.4, "O": 13.6}}, "ground_state": {"method": "r²SCAN", "program": "our DFT code", "energy_above_hull_meV_per_atom": 0, "magnetic_order": "antiferromagnetic"}, "notes_on_the_results": {"notes": ["The remaining notes are on the crystal's structure and ground state.", "The crystal's relaxation moved far from the starting structure."]}, "run_times": {"this_property": ["Our DFT code, r²SCAN single point with Bader charges (28 atoms, 100 k-points, spin-polarised): 43 s on 16 vCPUs (Intel Xeon)."]}}